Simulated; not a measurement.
{"formula": "CaV2O6", "space_group": "C2/m", "property": "the electronic and static permittivities, Born charges and optical vibrations at Γ", "method": {"name": "the dielectric response, starting from the crystal as relaxed in r²SCAN+D4", "program": "our DFT code", "run_in": "r²SCAN+D4", "as_run": ["Our DFT code calculated the response to a field by perturbation theory in r²SCAN, and the vibrations at Γ from displacements in r²SCAN+D4, for the relaxed crystal."], "by_quantity": ["birefringence: r²SCAN, of the electrons alone, at long wavelengths; in size", "electronic permittivity: r²SCAN", "refractive index: r²SCAN, of the electrons alone, at long wavelengths"], "in_general": "Perturbation theory gives the electronic permittivity and, except in most magnets, the Born charges. Where it can't take the ground state's functional, another stands in. Harmonic vibrations give the ions' part. Against measurements, r²SCAN's electronic permittivity was typically 5% off (HSE06's 2%), at worst 31% high or 66% low, and the top frequency 3%. Across 120 crystals, r²SCAN's static permittivity was typically 4% off below 20, and 21% above. Our DFT code gives the electrons' response and force constants. A repeat uses VASP. Our own scripts take slopes where runs give only forces or Berry phases, impose symmetry and sum rules, find the modes, and apply Gonze and Lee's formulas."}, "notes": ["Our DFT code calculated the response to a field by perturbation theory in r²SCAN, and the vibrations at Γ from displacements in r²SCAN+D4, for the relaxed crystal."], "structure": {"cell": {"a": 10.168, "b": 3.638, "c": 7.181, "beta": 103.11}, "sites": [["Ca", "2a", 0, 0, 0], ["V", "4i", 0.2365, 0, 0.6696], ["O", "4i", 0.0926, 0, 0.7314], ["O", "4i", 0.2483, 0, 0.3984], ["O", "4i", 0.3615, 0, 0.8678]], "relaxed_in": "r²SCAN+D4", "starting_structure": "a calculated one from the Materials Project"}, "values": {"electronic_permittivity": "3.71 (in r²SCAN)", "static_permittivity": 11.2, "refractive_index": "1.925 (in r²SCAN)", "birefringence": "0.248 (in r²SCAN)", "lowest_optical_vibration_at_Γ_in_cm⁻¹": 108, "highest_vibration_at_Γ_without_the_longitudinal_shift_in_cm⁻¹": 999, "highest_vibration_at_Γ_with_the_longitudinal_shift_in_cm⁻¹": 1049}, "notes_on_the_results": {"notes": ["Electronic permittivity ε∞, with the ions held: 4.26 along b, and from 3.30 to 3.56 in the plane of a and c, with a mean of 3.71. Well below the gap and above the vibrations, the mean gives a refractive index of 1.925, and the birefringence is 0.248.", "Born charges in e, as means over directions: Ca +2.92 (principal values +2.41, +3.13 and +3.23), V +4.25 (principal values +3.26, +3.64 and +5.86), O1 −1.47 (principal values −3.00, −0.80 and −0.62), O2 −2.34 (principal values −4.75, −1.83 and −0.43), O3 −1.90 (principal values −3.46, −1.51 and −0.73).", "Static permittivity, with the ions free and the cell held: 17.4 along b, and from 7.34 to 8.94 in the plane of a and c, with a mean of 11.2. Of the 7.53 that the ions add to the mean, 1.84 comes from the vibration at 331 cm⁻¹ (kinetic energy 75% O and 19% Ca), 1.36 from that at 486 cm⁻¹ (92% O) and 1.23 from that at 197 cm⁻¹ (79% Ca and 16% O). The lowest vibration that adds 0.1 or more is at 128 cm⁻¹ (84% O and 14% Ca), and adds 0.42. The polar vibrations' mean frequency, weighted by what each adds and taken over inverse squares, is 257 cm⁻¹.", "Optical vibrations at Γ, without the longitudinal shift, run from 108 to 999 cm⁻¹, and number 24. The lowest one's kinetic energy is 64% O and 36% V, and the highest one's 79% O and 21% V. With the field that a long polar wave brings, the highest frequency in any direction is 1049 cm⁻¹, and that vibration's kinetic energy is 73% O and 27% V."]}, "run_times": {"this_calculation": ["Our DFT code, r²SCAN+D4 finite-difference Γ-point phonons with their ground state (9 atoms, 80 k-points): 1.8 min on 16 vCPUs (Intel Xeon).", "Our DFT code, r²SCAN DFPT permittivity and Born charges with their ground state (9 atoms, 80 k-points, further k-points of its own for the field's response): 9 s on 16 vCPUs (AMD EPYC).", "Together these used 30 vCPU-minutes."]}}